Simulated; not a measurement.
{"formula": "BaCaTe4", "space_group": "P4/nbm", "property": "point defect", "of": {"defect": "Te vacancy"}, "method": {"name": "HSE06 supercell at one k-point, with the atoms held where r²SCAN+rVV10 left them after a search in PBEsol, and corrected for its size", "program": "VASP 6.6.1, with our DFT code for the band gap and the permittivities, and pydefect 0.10.1 for the correction", "known_error": "Seven anion vacancies' levels were 0.5 eV from measured ones on average."}, "notes": ["Charges from +2 to −2 were calculated, in a supercell of 48 atoms whose images lie 13.0 Å apart. There, at one mean-value k-point, away from Γ, VASP relaxed 16 defect structures with PBEsol, and then, with r²SCAN+rVV10, the best at each charge that the defect held. A relaxation stops, often at its first step in the second functional, once it is predicted to gain under 4 meV more in the first or 8 meV in the second, and that gain is counted. One that runs out of steps may have up to 50 meV left. The size correction (after Kumagai and Oba) uses a static permittivity of 10.6 to 14.0 by axis.", "Only the nearest neighbours are listed, so longer bonds may be left out."], "caution": "The crystal's structure or ground state is in some doubt; see the notes after the results.", "values": {"host_band_gap_eV": 0.85, "stable_charges": [0], "transition_levels": []}, "structure": {"origin_choice": 2, "cell": {"a": 7.005, "c": 8.461}, "sites": [["Ba", "2a", 0.25, 0.25, 0], ["Ca", "2b", 0.25, 0.25, 0.5], ["Te", "8m", 0.1091, 0.8909, 0.2734]], "relaxed_in": "r²SCAN+rVV10", "starting_structure": "a calculated one from the Alexandria database"}, "ground_state": {"method": "r²SCAN+rVV10", "program": "our DFT code", "energy_above_hull_meV_per_atom": 34, "magnetic_order": "none"}, "notes_on_the_results": {"notes": ["VASP then ran HSE06 on two of the defect's structures and on the perfect cell, with the atoms held. Those are the states that were stable in r²SCAN or might become so, and the hybrid hasn't tested any other charge. The valence-band top is the perfect cell's highest level, moved by r²SCAN's step from its k-point to the true top, and the gap of 0.9 eV is HSE06's by our DFT code. These values leave out spin–orbit coupling, which narrows the ground state's gap by 0.05 eV.", "The defect is neutral at every Fermi level, with no level found in the gap. No positive state was found to be stable in the gap. No negative state was found to be stable in the gap (though the crossing (0/−1) lies only 0.15 eV inside the conduction band).", "Counting from the valence-band top, the study from r²SCAN+rVV10's energies, in the same gap, has no level in the gap.", "At a charge of 0, one Te atom nearby moves 1.5 Å, to lie between two empty sites, and then has 2 Te at 3.25 to 3.27 Å and 4 Ba at 3.80 to 3.85 Å.", "The remaining notes are on the crystal's structure and ground state.", "In r²SCAN+rVV10, a gap as narrow as this crystal's is often half the real one, or less."]}, "run_times": {"this_property": ["Our DFT code, r²SCAN single point, 2 runs (12 atoms): 8 s (36 k-points) and 15 s (96 k-points) on 4 vCPUs.", "Our DFT code, r²SCAN single point with band energies, 3 runs (12 atoms): from 11 s (54 k-points, bands at 4 k-points) to 2.0 min (64 k-points, bands at 39 k-points) on 4 vCPUs, summing to 2.4 min.", "Our DFT code, HSE06 single point with band energies (12 atoms, 32 k-points, bands at 1 k-point): 91 s on 16 vCPUs (Intel Xeon 6975P-C).", "Our DFT code, r²SCAN DFPT Γ-point phonons, permittivity and Born charges with their ground state (12 atoms, 64 k-points, further k-points of its own for the field's response): 81 s on 16 vCPUs (AMD EPYC).", "pydefect, finite-size charge corrections, 15 runs: 2 to 3 s each on 4 vCPUs, summing to 31 s.", "Its runs, timed or not, include those on the perfect crystal, and the semilocal search for the defect's structures."]}}